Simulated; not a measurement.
{"formula": "NaSc(BH4)4", "space_group": "Cmcm", "property": "relaxed structure and formation energy", "method": {"name": "r²SCAN", "program": "dft", "known_error": "On compounds other than oxides and halides in our tests, it missed measured formation enthalpies by 0.06 eV per atom and volumes by 1.6% on average. Its competing phases and elements may have used any of our builds. Put on one zero, their energies agreed within 0.13 meV per atom in nine of ten, but about one magnetic run in fifty ended in another state."}, "notes": ["The hull is built from a list of measured and predicted phases of these elements, in the same method. Most of those were relaxed by a learned potential and then loosely by DFT, which in a few left the potential's cell as it was.", "In our tests the cohesive energies of 22 transition metals missed by 0.4 eV per atom on average, and a compound carries its elements' errors in proportion.", "The formation energy leaves out zero-point energy, which matters with so much hydrogen.", "A label such as B1 counts that element's sites, in the structure's order.", "The formation energy is relative to bcc Na, hcp Sc (ferromagnetic in r²SCAN, unlike the real metal; the moments lower that metal by about 40 meV per Sc atom), α-rhombohedral B and H₂ molecules.", "Our list of phases has no other structure of this formula, so none was compared.", "The gap in r²SCAN is typically 20 to 30% too narrow, by our tests."], "caution": "Some of these results are doubtful; see the notes after them.", "structure": {"cell": {"a": 8.065, "b": 11.863, "c": 8.91}, "sites": [["Na", "4a", 0, 0, 0], ["Sc", "4c", 0, 0.35, 0.25], ["B", "8f", 0, 0.2386, 0.0387], ["B", "8g", 0.2347, 0.4632, 0.25], ["H", "8f", 0, 0.1835, 0.5737], ["H", "8f", 0, 0.3395, 0.0078], ["H", "8g", 0.1411, 0.019, 0.25], ["H", "8g", 0.2345, 0.8618, 0.25], ["H", "16h", 0.1226, 0.2217, 0.1182], ["H", "16h", 0.1486, 0.4826, 0.1394]], "relaxed_in": "r²SCAN", "before_relaxation": {"source": "a calculated one from the Materials Project", "space_group": "Cmcm", "cell": {"a": 8.227, "b": 11.811, "c": 8.735}, "sites": [["Na", "4a", 0, 0, 0], ["Sc", "4c", 0, 0.3593, 0.25], ["B", "8f", 0, 0.2483, 0.0335], ["B", "8g", 0.2302, 0.4737, 0.25], ["H", "8f", 0, 0.1926, 0.5818], ["H", "8f", 0, 0.3504, 0.0018], ["H", "8g", 0.1491, 0.032, 0.25], ["H", "8g", 0.237, 0.8715, 0.25], ["H", "16h", 0.121, 0.2316, 0.115], ["H", "16h", 0.1456, 0.4928, 0.1364]]}}, "values": {"formation_energy_eV_per_atom": -0.304, "energy_above_hull_meV_per_atom": 0, "cohesive_energy_eV_per_atom": 3.36, "band_gap_eV": 5.4, "gap_is_direct": false, "least_direct_gap_eV": 5.46, "density_g_per_cm3": 0.99, "volume_Å3_per_atom": 9.69, "magnetic_order": "none", "dimensions_of_bonding": 3, "is_polar": false, "nearest_neighbours_Å": {"B–H": 1.2, "Sc–H": 2.15, "Na–H": 2.27}, "neighbours": {"Na": "6 H (2 at 2.27 and 4 at 2.51 Å)", "Sc": "12 H (2 at 2.15, 6 at 2.16 and 4 at 2.21 Å) [ScH₁₂ cuboctahedron]", "B1 and B2": "4 H at 1.20 to 1.23 Å", "H1": "1 B at 1.20 Å and 1 Na at 2.27 Å", "H2, H4, H5 and H6": "1 B at 1.23 Å and 1 Sc at 2.15 to 2.21 Å", "H3": "1 B at 1.20 Å and 2 Na at 2.51 Å"}, "shortest_distances_of_other_pairs_Å": {"Sc–B": 2.3}, "lowest_mixture_of_other_formulas": [{"formula": "Sc(BH4)3", "space_group": "Fm-3c", "share_of_atoms": 0.727, "formation_energy_eV_per_atom": -0.268, "structure_is_from": "Alexandria"}, {"formula": "NaBH4", "space_group": "P4_2/nmc", "share_of_atoms": 0.273, "formation_energy_eV_per_atom": -0.383, "structure_is_from": "the Materials Project"}], "energy_above_that_mixture_meV_per_atom": -5}, "notes_on_the_results": {"notes": ["A learned potential took the relaxation's first steps, and DFT finished it. Its relaxation looked for no distortion of lower symmetry, except any that an order of spins or orbitals brings. A separate calculation of its harmonic phonons, in the same method, gave an imaginary mode. That may mean that the crystal would distort at 0 K. These values are for the structure as given.", "Through its 6 H, Na shares edges with 2 Na, and corners with 6 B. Through its 12 H, Sc shares faces with 4 B. Through its 4 H, B1 shares a face with 1 Sc, and a corner with 1 Na. Through its 4 H, B2 shares a face with 1 Sc, and corners with 2 Na.", "The relaxed crystal is itself among the listed phases, one from the Materials Project, and the Materials Project or the COD lists a sample in its space group.", "No moments survive from a start with parallel spins.", "The band gap is indirect, from the zone-boundary point k = (0, 1, 0) to a point near k = (0, 1, 0.37). At their nearest, the two edges' k-points lie 0.26 Å⁻¹ apart. The least direct gap lies at a point near k = (0, 1, 0.18). Here k is in the reciprocal axes of the conventional cell."]}, "run_times": {"relaxation_and_ground_state": ["The learned potential PET-MAD, first guess at the structure, which DFT may not use (44 atoms): 21 s on 4 vCPUs (AMD EPYC).", "r²SCAN single point (44 atoms, 36 k-points, spin-polarised): 11 s on 16 vCPUs (AMD EPYC).", "r²SCAN relaxation, 2 runs (44 atoms): 11 s (108 k-points, 2 steps) and 16 s (36 k-points, 8 steps) on 16 vCPUs (AMD EPYC).", "r²SCAN single point with band energies, 3 runs (44 atoms, 36 k-points): from 7 s (bands at 33 k-points) to 7 s (bands at 8 k-points) on 16 vCPUs (AMD EPYC), summing to 21 s.", "Together these used 17 vCPU-minutes."]}}